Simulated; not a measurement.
{"formula": "Mn3Fe2", "space_group": "P4_132", "property": "plasma frequency and Fermi velocity", "method": {"name": "r²SCAN", "program": "The DFT code and BoltzTraP2 26.3.1", "known_error": "In our tests on 28 metals, its plasma frequencies missed the measured ones by 13% in the median and were mostly too high, most of all in the magnets Fe and FeSn, at 1.7 and 2.6 times the measured."}, "notes": ["BoltzTraP2 interpolated the bands from 528 irreducible k-points. The sums over the Fermi surface are at 300 K, without spin–orbit coupling, averaged over magnetic domains. The plasma frequency is Drude's, unscreened. All electrons are taken to have one mean free path λ, which isn't calculated. Correlations that make electrons heavier are left out.", "These are the figures of the magnetic order that is given, and can change much with that order.", "The remaining notes are on the crystal's structure and ground state.", "r²SCAN puts the magnetic metals Cr, Fe and Co too low in energy beside many of their compounds, so one that has been made can seem unstable, most of all where that element is among its competing phases.", "A non-collinear magnetic order, of which none was calculated, may be lower.", "r²SCAN can give a metal moments that are too large, or that the real one lacks, and can choose the wrong order.", "r²SCAN's large moments on Mn made several metals' volumes over 5% too large in our tests."], "caution": "The crystal's structure or ground state is in some doubt; see the notes after the results.", "values": {"plasma_frequency_eV": 2.14, "rms_fermi_velocity_1e5_m_per_s": 1.63, "resistivity_times_mean_free_path_1e-16_ohm_m2": 20.1, "spin_polarisation_of_current_percent": 36}, "structure": {"cell": {"a": 6.403}, "sites": [["Mn", "12d", 0.125, 0.2012, 0.4512], ["Fe", "8c", 0.0636, 0.0636, 0.0636]], "relaxed_in": "r²SCAN", "starting_structure": "a guess, made by putting other elements into another crystal's structure, and relaxing or resizing it with learned potentials"}, "ground_state": {"method": "r²SCAN", "program": "dft", "energy_above_hull_meV_per_atom": 106, "magnetic_order": "ferrimagnetic", "kind_of_order_is_decided_in_this_method": false}, "notes_on_the_results": {"notes": ["The mean plasma frequency is 1.76 eV for the majority spin and 1.20 eV for the minority spin, which add in squares. In these sums the two spins have 0.32 and 0.55 states per eV and atom, with root-mean-square velocities of 2.22 and 1.15 × 10⁵ m/s. With one relaxation time, the current's spin polarisation is 36%, in favour of the majority spin.", "The remaining notes are on the crystal's structure and ground state.", "The magnetic order is undecided, since the runs disagree on how the lowest states rank.", "In its magnetic order, a distortion strains the crystal by up to 1.6% and shifts atoms by up to 0.09 Å, which is averaged out in the structure that is given."]}, "run_times": {"this_property": ["r²SCAN single point with band energies, 12 runs (20 atoms, 432 k-points, spin-polarised): from 46 s (bands at 36 k-points) to 2.1 min (bands at 160 k-points) on 16 vCPUs (AMD EPYC), summing to 19 min.", "BoltzTraP2, band interpolation and Boltzmann transport, 4 runs (20 atoms, 20 bands): from 6 s (36 irreducible k-points) to 14 s (528 irreducible k-points) on 4 vCPUs (Intel Xeon), summing to 33 s.", "Together these used 5.0 vCPU-hours."]}}